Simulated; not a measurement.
{"formula": "WP3O9", "space_group": "Cc", "property": "surface energy and band edges", "of": {"face": "(1 1 0)", "terminations": ["O, with 2 O at 0.12 Å beneath it as cut", "O, with O at 0.45 Å and P at 0.69 Å beneath it as cut"]}, "method": {"name": "r²SCAN+U (U = 3 eV on W) on a slab, with HSE06 for the band edges that are marked so", "program": "dft"}, "notes": ["The cut breaks 4.9 W–O (2.10 to 2.13 Å) and 3.3 P–O (1.58 to 1.60 Å) bonds per nm², for the two new faces together.", "The slab's two sides differ, so its energy and stress are their means, and any pair of numbers is in the order of the terminations.", "With a U, the d or f electrons at a face may have several states, and no other was sought.", "The slab is bare and stoichiometric. A learned potential (PET-OMat) chose its cut and starting positions, from which r²SCAN+U relaxed it, with its middle held.", "The values leave out spin–orbit coupling.", "The remaining notes are on the crystal's structure and ground state.", "The gap in r²SCAN+U may be too narrow, but a U on Mo or W can also open a gap in a crystal that is really a metal.", "The magnetic orders were compared without spin–orbit coupling, which is strong on W, and can change which is lowest.", "r²SCAN+U can choose the wrong magnetic order, or give one to a crystal that really has none."], "caution": "Some of these results are doubtful; see the notes after them.", "structure": {"cell": {"a": 13.586, "b": 6.64, "c": 9.646, "beta": 127.06}, "sites": [["W", "4a", 0, 0.2383, 0], ["P", "4a", 0.1435, 0.1034, 0.8269], ["P", "4a", 0.2435, 0.4339, 0.7337], ["P", "4a", 0.3557, 0.0871, 0.6724], ["O", "4a", 0.0376, 0.1195, 0.8344], ["O", "4a", 0.1278, 0.0353, 0.1939], ["O", "4a", 0.1551, 0.4217, 0.0962], ["O", "4a", 0.1728, 0.3214, 0.795], ["O", "4a", 0.2678, 0.0561, 0.0116], ["O", "4a", 0.2663, 0.2692, 0.6355], ["O", "4a", 0.361, 0.4888, 0.3925], ["O", "4a", 0.3913, 0.0194, 0.3322], ["O", "4a", 0.457, 0.1587, 0.6669]], "relaxed_in": "r²SCAN+U (U = 3 eV on W)", "starting_structure": "a calculated one from the Alexandria database", "slab": {"atoms": 78, "thickness_A": 17.0, "surface_cell": {"a": 7.56, "b": 8.44, "gamma": 106.1}}}, "values": {"mean_surface_energy_J_per_m2": null, "ionisation_energy_eV": null, "electron_affinity_eV": null}, "ground_state": {"method": "r²SCAN+U", "program": "dft", "energy_above_hull_meV_per_atom": 0, "magnetic_order": "ferromagnetic", "kind_of_order_is_decided_in_this_method": false}, "notes_on_the_results": {"notes": ["The slab, or the cell that it's set against, may not have kept the crystal's state of spins and orbitals, since the slab has under a quarter of that cell's gap. So its figures are unreliable, and none is given as a value.", "The remaining notes are on the crystal's structure and ground state.", "The magnetic order is undecided, since the lowest states are too close to rank with confidence.", "The gap depends on the order: in r²SCAN+U and on the same k-points, another state, with opposed spins and no net moment, has a gap that is 0.17 eV wider."], "on_the_method": {"known_error": "None applies, since it gives no value."}}, "run_times": {"this_property": ["The learned potential PET-OMat, first guess at the structure, which DFT may not use (26 atoms): 19 s on 4 vCPUs (AMD EPYC).", "The learned potential PET-OMat, screening and relaxations of candidate slabs, 5 runs: from 1.9 min (at most 96 atoms, 1 face) to 7.7 min (at most 96 atoms, 11 faces) on 16 vCPUs, summing to 21 min.", "r²SCAN+U single point, 26 runs (spin-polarised): from 17 s (26 atoms, 42 k-points) to 35 min (130 atoms, 40 k-points, cell with vacuum) on 16 vCPUs (AMD EPYC), summing to 2.1 h.", "r²SCAN+U relaxation in a fixed cell, 7 runs (spin-polarised, cell with vacuum): from 1.8 min (78 atoms, 6 k-points, 10 steps) to 8.6 min (78 atoms, 9 k-points, 14 steps) on 16 vCPUs (AMD EPYC), summing to 32 min.", "r²SCAN+U single point with band energies, 4 runs (spin-polarised): from 13 s (26 atoms, 30 k-points, bands at 1 k-point) to 8.6 min (78 atoms, 56 k-points, bands at 20 k-points, cell with vacuum) on 16 vCPUs (AMD EPYC), summing to 21 min.", "r²SCAN+U single point with band energies (26 atoms, 18 k-points, bands at 1 k-point, spin-polarised): 29 s on 4 vCPUs (AMD EPYC).", "HSE06 single point with band energies (26 atoms, 18 k-points, bands at 3 k-points, spin-polarised): 55 s on 16 vCPUs (AMD EPYC).", "PBEsol+U single point (26 atoms, 12 k-points, spin-polarised): 16 s on 4 vCPUs (AMD EPYC).", "HSE06 single point (26 atoms, 18 k-points, spin-polarised): 2.3 min on 16 vCPUs (AMD EPYC).", "HSE06 single point, 2 runs (spin-polarised, cell with vacuum): 3.4 min (78 atoms, 4 k-points) and 4.2 min (52 atoms, 9 k-points) on 16 vCPUs (AMD EPYC).", "Together these used 56 vCPU-hours.", "These runs were for 6 cuts of its faces together."]}}